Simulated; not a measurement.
{"formula": "CuGa2AsSe2", "space_group": "I-4m2", "property": "point defect", "of": {"defect": "As on Se's site"}, "method": {"name": "r²SCAN supercell at one k-point, searched from several starting structures in PBEsol, corrected for its size, and set against HSE06's band edges", "program": "VASP 6.6.1, with our DFT code for the band edges and the permittivity, and pydefect 0.10.1 for the correction", "known_error": "This sort of defect wasn't checked systematically, but donors' levels deeper than 0.1 eV were 0.4 eV from measured ones on average, and anion vacancies' 0.6 eV, and localised holes were up to 0.8 eV too deep; formation energies were 0.5 eV off for Schottky and Frenkel pairs, nearly all in halides, and a like calculation of neutral oxygen vacancies was 0.8 eV off."}, "notes": ["Only the nearest neighbours are listed, so longer bonds may be left out.", "The remaining notes are on the crystal's structure and ground state.", "r²SCAN puts Cu's and Ag's filled d levels too high, so such a compound's gap is typically 0.6 to 1.1 eV too narrow, and can close."], "caution": "Some of these results are doubtful; see the notes after them.", "structure": {"cell": {"a": 3.963, "c": 16.921}, "sites": [["Cu", "2a", 0, 0, 0], ["Ga", "4e", 0, 0, 0.3337], ["As", "2c", 0, 0.5, 0.25], ["Se", "4f", 0, 0.5, 0.5803]], "relaxed_in": "r²SCAN", "starting_structure": "a calculated one, made by putting other elements into a structure from the Materials Project or the Crystallography Open Database and relaxing it with the learned potential PET-OMat"}, "values": {"host_band_gap_eV": 0.89, "stable_charges": [0, -1], "further_charges_may_be_stable": true, "transition_levels": [{"charges": "0/-1", "above_valence_band_eV": 0.47, "below_conduction_band_eV": 0.42, "kind": "hole localised at the defect"}], "formation_energy_with_fermi_level_at_valence_band_top_eV": {"0": 0.57, "-1": 1.04}, "formation_energy_with_fermi_level_in_mid_gap_eV": 0.57, "growth_for_these_energies": {"favours_the_defect": "most", "chemical_potentials_from_elements_at_0_K_eV": {"As": 0.0, "Se": -0.7}, "in_equilibrium_with": ["the phases into which the crystal would decompose, in its place", "elemental As", "elemental Cu", "solid GaAs from the Materials Project"]}, "opposite_growth": {"chemical_potentials_from_elements_at_0_K_eV": {"As": -0.27, "Se": -0.75}, "in_equilibrium_with": ["the phases into which the crystal would decompose, in its place", "solid CuGaSe₂ from the Materials Project", "solid GaSe from the Materials Project"], "adds_to_formation_energy_eV": 0.22}, "unpaired_electrons": {"0": 1, "-1": 0}}, "ground_state": {"method": "r²SCAN", "program": "our DFT code", "energy_above_hull_meV_per_atom": 12, "magnetic_order": "none"}, "notes_on_the_results": {"notes": ["Charges from +1 to −1 were calculated, in a supercell of 54 atoms whose images lie 11.9 Å apart. There, at one mean-value k-point, away from Γ, VASP relaxed seven defect structures with PBEsol, and then, with r²SCAN, the best at each charge that the defect held. A relaxation stops, often at its first step in the second functional, once it is predicted to gain under 4 meV more in the first or 8 meV in the second, and that gain is counted. One that runs out of steps may have up to 50 meV left. The size correction (after Kumagai and Oba) uses a static permittivity of 11.2 to 12.2 by axis, from our DFT code's perturbation theory with r²SCAN. That functional gives this crystal a direct gap of only 0.19 eV, so the permittivity is a rough one, from a coarse k-mesh that avoids the points of high symmetry.", "Aligned by the mean electrostatic potential, HSE06's valence-band top lies 0.51 eV below r²SCAN's, and its conduction-band bottom 0.19 eV above r²SCAN's, whose gap is 0.19 eV with the supercell's settings. Unless it is said below, a deep level stays put while those edges move, so its depth changes by that edge's shift.", "At the level (0/−1) the hole is localised on and around one Cu (one with 1 As and 3 Se neighbours). Its energy is taken from the orbital that it empties, in the distorted cell with that orbital filled, since r²SCAN would spread it out, and moves with the valence-band top from r²SCAN to HSE06. In our tests holes that spread this far over their neighbours came out 0.2 to 0.3 eV too deep in a cell of the usual size. It isn't known whether the defect can turn positive, since no starting structure put a second hole into the first one's distortion.", "At a charge of −1, it has 2 Cu at 2.33 Å and 2 Ga at 2.39 Å, where Se had 2 Cu at 2.40 Å and 2 Ga at 2.46 Å. At a charge of 0 the defect has the localised hole. 27% of its orbital is on one Cu, with 24% in all on two more Cu and 16% on one As nearby. The first Cu's bond to As, of 2.34 Å, lengthens by 0.05 Å, and its 3 bonds to Se, of 2.38 to 2.42 Å, hardly change.", "These energies put the crystal 12 meV per atom above its competing phases of other formulas, which is within the functional's error, so it is taken as level with them, which narrows the chemical potentials' range or fixes them.", "The following capture's numbers are only for information, and aren't settled, since the carrier is loosely trapped, and in GaN such a one's emission came out 0.8 eV too low. At a charge of 0 the defect can capture an electron from the conduction-band bottom, which frees 0.41 eV. The atoms then move, by 1.9 amu^½ Å in mass-weighted distance, and give 0.14 eV to phonons, so the emission peaks at 0.28 eV. Of that relaxation, 0.05 eV is the correction for the cell's size, mostly for the ions' polarisation beyond it. The motion and its forces are only those within the cell. By the forces that set off that motion, the phonons' mean energy is 23 meV, and so the Huang–Rhys factor is 6.0. That makes the band 0.13 eV wide at half its height in the cold, and 0.20 eV at 300 K. The two states' parabolas cross 0.14 eV up, which is the classical barrier to capture without light. Any error in HSE06's gap passes into these energies."]}, "run_times": {"this_property": ["Our DFT code, r²SCAN single point (6 atoms, 64 k-points): 6 s on 4 vCPUs (AMD EPYC).", "Our DFT code, HSE06 single point with band energies, 2 runs (6 atoms, 147 k-points): 45 s (bands at 1 k-point) and 72 s (bands at 3 k-points) on 16 vCPUs (AMD EPYC).", "Our DFT code, HSE06 single point (6 atoms, 147 k-points): 40 s on 16 vCPUs (AMD EPYC).", "Our DFT code, r²SCAN single point with band energies (6 atoms, 144 k-points, bands at 4 k-points): 8 s on 4 vCPUs (AMD EPYC).", "Our DFT code, r²SCAN DFPT permittivity and Born charges with their ground state (6 atoms, 64 k-points): 4.4 min on 4 vCPUs (AMD EPYC).", "Our DFT code, r²SCAN DFPT Γ-point phonons with their ground state (6 atoms, 64 k-points): 14 min on 4 vCPUs (AMD EPYC).", "pydefect, finite-size charge corrections, 12 runs: 2 to 4 s each on 4 vCPUs, summing to 27 s.", "Its runs, timed or not, include those on the perfect crystal, and any on an element, but not those behind its hull of competing phases."]}}